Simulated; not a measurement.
{"formula": "BaY2CuO5", "space_group": "Pnma", "property": "surface energy and band edges", "of": {"face": "(0 0 1)", "termination": "Ba, with O at 0.09 Å beneath it as cut"}, "method": {"name": "r²SCAN on a slab, with HSE06 for the band edges that are marked so", "program": "dft", "known_error": "Magnets with a gap are untested, and on ten faces of other crystals ionisation energies were on average 0.8 eV too low in r²SCAN and 0.4 eV off in HSE06, and up to 1.7 and 1.1 too low."}, "notes": ["The slab was started in the crystal's magnetic order, and no other was tried at the face.", "The band edges are the crystal's own, and leave out the face's states in the gap.", "The moments are sizes, for each element's outermost atoms, however deep those lie. Each is within a sphere whose radius is about 0.4 of its atom's shortest bond, so a change in that bond at the face changes the value by that alone.", "The slab's atoms weren't shaken in DFT, so any distortion that orders the orbitals at the face may have been missed. In our tests with a U on six faces whose ions have a choice of orbitals, shaking lowered two surface energies, by 12 and 23%.", "The slab is bare and stoichiometric. A learned potential (PET-OMat) chose its cut and starting positions, from which r²SCAN relaxed it, with its middle held. A reconstruction may have been missed.", "The remaining notes are on the crystal's structure and ground state.", "r²SCAN can choose the wrong magnetic order, or give one to a crystal that really has none."], "caution": "The crystal's structure or ground state is in some doubt; see the notes after the results.", "values": {"surface_energy_J_per_m2": 1.22, "ionisation_energy_eV": 3.88, "electron_affinity_eV": 2.26, "ionisation_energy_hse06_eV": 4.84, "electron_affinity_hse06_eV": 1.07, "gap_at_face_eV": 1.45, "filled_surface_states_above_valence_top_eV": 0.17, "tensile_surface_stress_averaged_over_directions_N_per_m": 0.4, "outer_atoms_move_out_from_slab_middle_A": {"Ba": -0.21}, "moment_within_spheres_of_topmost_atoms_μB": {"Cu": 0.59}, "their_moment_within_spheres_in_the_crystal_μB": {"Cu": 0.63}}, "structure": {"cell": {"a": 12.16, "b": 5.661, "c": 7.154}, "sites": [["Ba", "4c", 0.095, 0.25, 0.0687], ["Y", "4c", 0.2123, 0.25, 0.6146], ["Y", "4c", 0.4258, 0.25, 0.8962], ["Cu", "4c", 0.3394, 0.25, 0.2834], ["O", "4c", 0.3999, 0.25, 0.5816], ["O", "8d", 0.0677, 0.5073, 0.6646], ["O", "8d", 0.228, 0.005, 0.3549]], "relaxed_in": "r²SCAN", "starting_structure": "a measured one from the Crystallography Open Database", "slab": {"atoms": 216, "thickness_A": 21.5, "surface_cell": {"a": 11.32, "b": 12.16, "gamma": 90.0}}}, "ground_state": {"method": "r²SCAN", "program": "dft", "energy_above_hull_meV_per_atom": 0, "magnetic_order": "antiferromagnetic"}, "notes_on_the_results": {"notes": ["The cut breaks 14.5 Ba–O (2.60 to 3.25 Å), 11.6 Y–O (2.33 to 2.36 Å) and 2.9 Cu–O (2.26 Å) bonds per nm², besides 5.8 Y–Cu (2.83 to 2.96 Å) contacts, for the two new faces together.", "Another cut of this face gives 1.35 J/m².", "The remaining notes are on the crystal's structure and ground state.", "Without a U, the gap in r²SCAN of a compound with moments on an open d shell can be several times too narrow."]}, "run_times": {"this_property": ["The learned potential PET-OMat, first guess at the structure, which DFT may not use (72 atoms): 12 s on 4 vCPUs (AMD EPYC).", "The learned potential PET-OMat, screening and relaxations of candidate slabs, 5 runs: from 11 s (at most 96 atoms) to 8.4 min (at most 200 atoms, 6 faces) on 16 vCPUs, summing to 14 min.", "r²SCAN relaxation in a fixed cell, 8 runs (spin-polarised, cell with vacuum): from 52 s (72 atoms, 4 k-points, 5 steps) to 15 min (216 atoms, 4 k-points, 7 steps) on 16 vCPUs, summing to 59 min.", "r²SCAN single point, 16 runs (spin-polarised): from 24 s (72 atoms, 18 k-points) to 14 min (216 atoms, 12 k-points, cell with vacuum) on 16 vCPUs, summing to 66 min.", "r²SCAN single point with band energies, 5 runs (spin-polarised): from 31 s (72 atoms, 8 k-points, bands at 1 k-point) to 32 min (216 atoms, 9 k-points, bands at 12 k-points, cell with vacuum) on 16 vCPUs, summing to 70 min.", "HSE06 single point with band energies (72 atoms, 4 k-points, bands at 2 k-points, spin-polarised): 1.9 min on 32 vCPUs (AMD EPYC).", "HSE06 single point, 3 runs (spin-polarised, cell with vacuum): from 6.0 min (72 atoms, 4 k-points) to 16 min (144 atoms, 4 k-points) on 16 vCPUs, summing to 33 min.", "HSE06 single point (144 atoms, 4 k-points, spin-polarised, cell with vacuum): 16 min on 32 vCPUs (Intel Xeon).", "Together these used 74 vCPU-hours.", "These runs were for 4 cuts of its faces together."]}}